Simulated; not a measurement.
{"formula": "TbN", "space_group": "Fm-3m", "property": "the elastic constants, and the bulk, shear and Young's moduli", "method": {"name": "small strains, starting from the crystal as relaxed in r²SCAN+rVV10", "program": "our DFT code", "run_in": "r²SCAN+rVV10", "as_run": ["Our DFT code strained the relaxed crystal, in r²SCAN+rVV10."], "in_general": "The cell is strained slightly along each independent direction, its atoms are relaxed, and the elastic constants are read from the stresses, in the ground state's own method and magnetic order. The moduli are Hill's means for a dense polycrystal at 0 K. They say how a perfect crystal gives at first, and nothing of when it yields or breaks. Our DFT code, VASP or ABINIT gives the forces and stresses, and our own scripts fit the constants to them. Outside our DFT code they also relax the atoms, and they correct VASP's stress for its cutoff.", "caveats": ["Our PAW files hold the 4f electrons of Tb in the core, as those of a trivalent ion, so its 4f moments and levels are left out unless a method treats that shell by name."]}, "notes": ["Our DFT code strained the relaxed crystal, in r²SCAN+rVV10."], "structure": {"cell": {"a": 4.912}, "sites": [["Tb", "4a", 0, 0, 0], ["N", "4b", 0.5, 0.5, 0.5]], "relaxed_in": "r²SCAN+rVV10", "starting_structure": "a measured one from the Crystallography Open Database"}, "values": {"bulk_modulus_in_GPa": 175, "shear_modulus_in_GPa": 132, "Young's_modulus_in_GPa": 317}, "notes_on_the_results": {"notes": ["Elastic constants in GPa (atoms relaxed under strains of about 1%): C₁₁ = 366, C₁₂ = 80.2, C₄₄ = 125.", "A polycrystal, by Hill's mean: bulk modulus 175 GPa, shear modulus 132 GPa, Young's modulus 317 GPa, Poisson's ratio 0.20."]}, "run_times": {"this_calculation": ["Our DFT code, r²SCAN+rVV10 relaxation in a fixed cell for the elastic constants, 2 runs (2 atoms, 24×24×24 k-mesh, 1 step): 6 to 9 s each on 16 vCPUs (AMD EPYC)."]}}